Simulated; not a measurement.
{"property": "adsorption energy beyond DFT", "adsorbate": "EtOH", "adsorbate_name": "ethanol", "adsorbate_formula": "C2H6O", "surface": "bare Mo(110)", "series": ["Adsorption of water and the alcohols, ROH, on bare Mo(110), changing the group R", "Adsorption of ethyl compounds, EtX, on bare Mo(110), changing the head group X", "Adsorption of EtOH on the close-packed faces of bare metals, changing the metal", "Adsorption of EtOH on the metals, nitrides and oxides that meet in selective deposition, changing the surface"], "definition": "The energy of the slab with one adsorbate, less those of the relaxed clean slab and the free adsorbate, so that a negative one means binding. It has no zero-point, thermal or spin–orbit term.", "slab": "The slab was cut from the bulk crystal, with 4 atomic layers. The lowest 2 are held at the bulk's places. Its cell has 64 Mo, and one adsorbate on one side, which is 0.89 per nm².", "structures": "A value beyond DFT is from single points on r²SCAN+rVV10's lattice and structures, and not at its own minimum. The structure with the adsorbate is the lowest found in which it stays whole, from poses that learned potentials proposed. Its O is bonded to 2 Mo of the surface.", "methods": {"RPA": "Exact exchange and the RPA's correlation on PBEsol's orbitals, with PAW, cutoffs of 570 eV for the orbitals and 200 eV for the response, and the DFT code's own corrections for that cutoff and for the mesh. It takes the whole slab, without spin, in a cell 24 Å high, with a shifted 2×2 mesh, and the free adsorbate in a box. The slab has Fermi–Dirac smearing of 0.1 eV.", "the functionals": "Plane-wave PAW DFT, with a dipole correction and Gaussian smearing of 0.2 eV, extrapolated to none. r²SCAN+rVV10 relaxed the slabs at a cutoff of 570 eV with a Γ-centred 3×3 mesh. rev-vdW-DF2 and vdW-DF2 each relaxed the lowest structure and its references again, with no search of its own (so a looser form may be lower in it) and with the slab scaled to its own lattice, at 510 eV (570 for vdW-DF2). The free adsorbate is in a box, at Γ with 0.01 eV of smearing, relaxed from a conformer that the learned potential OrbMol chose. The DFT code's cutoffs are the middle of a smooth edge, and its single points have its search for lower electronic states. The slab's runs have no spin."}, "known_errors": {"beyond DFT": "This sort of face and adsorbate is unchecked against measurements. Against 16 measured energies of NH₃ and small organic molecules on Cu, Ag, Au and Pt, RPA erred by 0.12 eV (18%) on average, and missed our marks for changes between like cases; r²SCAN+rVV10 erred by 0.22 eV (31%) in the same cases. In tests of convergence alone, a finer mesh or a higher response cutoff moved the RPA by 0.01 eV (1%) on average.", "the functionals": "Against 16 measured energies of NH₃ and small organic molecules on Cu, Ag, Au and Pt, r²SCAN+rVV10 failed our check. It missed them by 0.22 eV on average (31% of their mean), always binding too strongly, and changes between like cases by 0.22 eV (42%). The other methods' errors in the energies were 11% in rev-vdW-DF2, 34% in vdW-DF2 and 55% in RPBE (4 cases). Against the RPA on its own structures, on Cu, Ru, Mo and TiN, r²SCAN+rVV10 bound molecules more strongly by 0.42 eV on average (44%, in 38 cases), and atoms and radicals by 0.45 eV (12%, in 17). rev-vdW-DF2 did so by 21% and 13%. In 70 random cases, two searches that were at least as thorough as this one differed by over 0.05 eV in five (by up to 1.2 eV, or about 50%), and in a sixth only one of them found a minimum with the molecule whole. So a lower structure is missed in a few per cent or more. In 25 cases, 1.3 to 2 times the area moved the energy by 0.02 eV on average (1%), and 0.19 at most. On ten metallic faces two more held layers moved CO's and O's energies by 0.06 eV on average (2%), and by 0.13 at most."}, "adsorption_energy_eV": {"RPA": -0.77, "r²SCAN+rVV10": -1.09, "rev-vdW-DF2": -0.93, "vdW-DF2": -0.67}, "agreement": "All the methods agree on the sign.", "structure": {"about": "In Å, from the slab's nearest atom, with z along the outward normal.", "cell_ang": [[10.891, 0.0, 0.0], [-3.63, 10.268, 0.0], [0.0, 0.0, 28.0]], "adsorbate": ["C -2.64 0.73 3.87", "C -1.36 0.90 3.09", "O -1.34 -0.02 1.94", "H -2.73 -0.28 4.27", "H -3.50 0.93 3.23", "H -2.65 1.43 4.71", "H -1.29 1.90 2.64", "H -0.46 0.71 3.67", "H -1.26 -0.94 2.25"], "nearest_atoms_of_the_slab": ["Mo 0.00 0.00 0.00", "Mo -2.74 0.08 0.01", "Mo -0.91 2.65 -0.10", "Mo -1.84 -2.59 -0.10", "Mo 0.89 -2.54 -0.04", "Mo -3.64 2.62 -0.05", "Mo -5.43 0.03 -0.05", "Mo 1.81 2.61 -0.04", "Mo -1.84 5.19 -0.05", "Mo -4.55 -2.53 -0.04"]}, "run_times": ["the RPA on PBEsol's orbitals, in the DFT code (73 atoms): 230 s on one H200.", "the RPA on PBEsol's orbitals, in the DFT code (64 atoms): 235 s on one H100.", "the RPA on PBEsol's orbitals, for the free adsorbate, in the DFT code (9 atoms): 27 s on one H100."]}